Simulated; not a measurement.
{"formula": "MgGa2Se2S2", "space_group": "R-3m", "property": "point defect", "of": {"defect": "Se vacancy"}, "method": {"name": "HSE06 supercell at one k-point, with the atoms held where r²SCAN+rVV10 left them after a search in PBEsol, and corrected for its size", "program": "VASP 6.6.1, with our DFT code for the band gap and the permittivities, and pydefect 0.10.1 for the correction", "known_error": "Seven anion vacancies' levels were 0.5 eV from measured ones on average."}, "notes": ["Charges from +2 to −2 were calculated, in a supercell of 49 atoms whose images lie 10.1 Å apart. There, at one mean-value k-point, away from Γ, VASP relaxed 13 defect structures with PBEsol, and then, with r²SCAN+rVV10, the best at each charge that the defect held. A relaxation stops, often at its first step in the second functional, once it is predicted to gain under 4 meV more in the first or 8 meV in the second, and that gain is counted. One that runs out of steps may have up to 50 meV left. The size correction (after Kumagai and Oba) uses a static permittivity of 6.6 to 10.4 by axis.", "The remaining notes are on the crystal's structure and ground state.", "The gap in r²SCAN+rVV10 is typically 20 to 30% too narrow, by our tests."], "caution": "Some of these results are doubtful; see the notes after them.", "values": {"host_band_gap_eV": 2.38, "stable_charges": [2, 0, -1, -2], "further_charges_may_be_stable": true, "transition_levels": [{"charges": "+2/0", "above_valence_band_eV": 0.86, "below_conduction_band_eV": 1.52}, {"charges": "0/-1", "above_valence_band_eV": 1.98, "below_conduction_band_eV": 0.4}, {"charges": "-1/-2", "above_valence_band_eV": 1.99, "below_conduction_band_eV": 0.39}]}, "structure": {"cell": {"a": 3.806, "c": 37.604}, "sites": [["Mg", "3a", 0, 0, 0], ["Ga", "6c", 0, 0, 0.2401], ["Se", "6c", 0, 0, 0.1227], ["S", "6c", 0, 0, 0.2982]], "relaxed_in": "r²SCAN+rVV10", "starting_structure": "a calculated one, made by putting other elements into a structure from the Materials Project or the Crystallography Open Database and relaxing it with the learned potential PET-OMat"}, "ground_state": {"method": "r²SCAN+rVV10", "program": "our DFT code", "energy_above_hull_meV_per_atom": 0, "magnetic_order": "none"}, "notes_on_the_results": {"notes": ["VASP then ran HSE06 on five of the defect's structures and on the perfect cell, with the atoms held. Those are the states that were stable in r²SCAN or might become so, and the hybrid hasn't tested any other charge. The valence-band top is the perfect cell's highest level, moved by r²SCAN's step from its k-point to the true top, and the gap of 2.4 eV is HSE06's by our DFT code.", "As the Fermi level rises through the gap, the defect's charge goes from +2 to 0, then −1, then −2. (+2/0) lies 0.86 eV above the valence-band top and 1.52 eV below the conduction-band bottom. It takes more than one electron at once (negative U), and there the charge +1 lies 0.33 eV higher. (0/−1) lies 1.98 eV above the valence-band top and 0.40 eV below the conduction-band bottom. (−1/−2) lies 1.99 eV above the valence-band top and 0.39 eV below the conduction-band bottom.", "Counting from the valence-band top, the study from r²SCAN+rVV10's energies, in the same gap, has (+2/0) at 0.74 eV; (0/−1) at 1.82 eV; (−1/−2) at 1.93 eV.", "At a charge of +2, its 3 nearest Ga (at first 2.46 Å away) move about 0.55 Å outwards. At a charge of 0, its 3 nearest Ga (at first 2.46 Å away) move by up to 0.5 Å outwards and 0.4 Å inwards. At a charge of −1, with one unpaired electron and 49% of the atoms' spin on two Ga, its 3 nearest Ga (at first 2.46 Å away) move by 0.2 to 0.6 Å inwards. At a charge of −2, its 3 nearest Ga (at first 2.46 Å away) move by 0.3 to 0.7 Å inwards.", "The study in r²SCAN has these doubts, which the hybrid hasn't tested. With the Fermi level at the valence-band top, S on Se's site and a distant vacancy of S together cost 1.7 eV less, so there this vacancy may turn into such a pair.", "The charge −1 is stable by only 0.01 eV, which is within this method's error, so it may not be stable at all."]}, "run_times": {"this_property": ["Our DFT code, r²SCAN single point, 2 runs (7 atoms): 6 s (100 k-points) and 8 s (256 k-points) on 4 vCPUs (AMD EPYC).", "Our DFT code, r²SCAN single point with band energies, 2 runs (7 atoms, 100 k-points): 6 s (bands at 3 k-points) and 10 s (bands at 59 k-points) on 4 vCPUs (AMD EPYC).", "Our DFT code, HSE06 single point with band energies (7 atoms, 100 k-points, bands at 2 k-points): 6.7 min on 16 vCPUs (AMD EPYC).", "Our DFT code, r²SCAN single point with band energies (7 atoms, 128 k-points, bands at 4 k-points): 10 s on 4 vCPUs (Intel Xeon).", "Our DFT code, r²SCAN DFPT Γ-point phonons, permittivity and Born charges with their ground state (7 atoms, 98 k-points, further k-points of its own for the field's response): 14 s on 16 vCPUs (AMD EPYC).", "pydefect, finite-size charge corrections, 18 runs: 2 to 3 s each on 4 vCPUs, summing to 47 s.", "Its runs, timed or not, include those on the perfect crystal, and the semilocal search for the defect's structures."]}}